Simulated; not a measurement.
{"formula": "Co2P", "space_group": "Pnma", "property": "a calculation that gave no result", "of": {"calculation": "magnetocrystalline anisotropy", "settings": {"functional": "r2SCAN", "self-consistent": false}}, "method": {"name": "magnetocrystalline anisotropy, for the crystal as relaxed in r²SCAN", "program": "dft"}, "notes": ["The remaining notes are on the crystal's structure and ground state.", "A real form can lie above another if it is made at high pressure or temperature. DFT can also misrank two forms, as r²SCAN puts rutile above anatase, and hcp Co above bcc.", "r²SCAN puts the magnetic metals Cr, Fe and Co too low in energy beside many of their compounds, so one that has been made can seem unstable, most of all where that element is among its competing phases.", "r²SCAN can give a metal moments that are too large, or that the real one lacks, and can choose the wrong order."], "caution": "The crystal's structure or ground state is in some doubt; see the notes after the results.", "structure": {"cell": {"a": 5.737, "b": 3.455, "c": 6.435}, "sites": [["Co", "4c", 0.0374, 0.25, 0.1673], ["Co", "4c", 0.1397, 0.25, 0.5656], ["P", "4c", 0.2597, 0.25, 0.878]], "relaxed_in": "r²SCAN", "starting_structure": "a measured one from the Crystallography Open Database"}, "ground_state": {"method": "r²SCAN", "program": "dft", "energy_above_hull_meV_per_atom": 50, "magnetic_order": "antiferromagnetic"}, "notes_on_the_results": {"notes": ["The anisotropy is not settled, since the spins' response to spin–orbit coupling comes out unstable. An unstable response may be the method's fault, or the calculated collinear order may be no minimum.", "The remaining notes are on the crystal's structure and ground state.", "The crystal lies 50 meV per atom above another structure of this formula, one built by analogy with a form of Rh₂P, in space group Fm-3m.", "In its magnetic order, a distortion shifts atoms by up to 0.01 Å, which is averaged out in the structure that is given."]}, "run_times": {"this_calculation": ["r²SCAN single point with force-theorem magnetic anisotropy, stopped by an error, 2 runs (24 atoms, 180 k-points, spin-polarised): 2.8 to 3.2 min each on 16 vCPUs (AMD EPYC).", "r²SCAN single point with force-theorem magnetic anisotropy, stopped by an error (24 atoms, 180 k-points, spin-polarised): 4.6 min on 32 vCPUs (AMD EPYC).", "Together these used 4.0 vCPU-hours."]}}